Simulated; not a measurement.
{"formula": "Na3MnSn3Se8", "space_group": "R-3m", "property": "electric field gradients and quadrupole couplings", "method": {"name": "r²SCAN+rVV10", "program": "dft", "known_error": "In our tests on 74 crystals, none a known magnet or with a U, 83 quadrupole couplings lay typically 10% from the measured ones, but small ones can be far off, and in four salts with nearly degenerate d orbitals Fe's Mössbauer splittings were mostly 1.6 to 3 times too large."}, "notes": ["The gradients are for atoms at rest. Vzz is the tensor's principal value of largest size. A coupling is the size of eQVzz/h, for the isotope's tabulated quadrupole moment Q (Stone, IAEA, INDC(NDS)-0833, 2021). A site's number counts its element's sites in the structure's order.", "Spin–orbit coupling is left out, which can move the gradients at and beside Sn. In our tests it moved some heavy elements' by next to nothing, and Bi's in Bi₂Se₃ by over half.", "The remaining notes are on the crystal's structure and ground state.", "Without a U, r²SCAN+rVV10 can turn an insulating sulfide or selenide with moments into a metal, as r²SCAN did GaV₄S₈ in our tests, though most such metals had no gap in HSE06 either.", "r²SCAN+rVV10 can give a metal moments that are too large, or that the real one lacks, and can choose the wrong order."], "caution": "Some of these results are doubtful; see the notes after them.", "structure": {"cell": {"a": 7.809, "c": 21.134}, "sites": [["Na", "9d", 0.5, 0, 0.5], ["Mn", "3a", 0, 0, 0], ["Sn", "9e", 0.5, 0, 0], ["Se", "6c", 0, 0, 0.2564], ["Se", "18h", 0.1632, 0.8368, 0.0719]], "relaxed_in": "r²SCAN+rVV10", "starting_structure": "a calculated one from the Alexandria database"}, "values": {"sites": {"Na": {"Vzz_1e21_V_per_m2": -0.38, "asymmetry": 0.3, "isotope": "23Na", "quadrupole_coupling_size_MHz": 0.947, "highest_NQR_line_MHz": 0.48}, "Mn": {"Vzz_1e21_V_per_m2": -0.48, "asymmetry": 0.41, "isotope": "55Mn", "quadrupole_coupling_size_MHz": 3.85, "highest_NQR_line_MHz": 1.12}, "Sn": {"Vzz_1e21_V_per_m2": 6.32, "asymmetry": 0.04}, "Se1": {"Vzz_1e21_V_per_m2": -1.13, "asymmetry": 0.01}, "Se2": {"Vzz_1e21_V_per_m2": -22.1, "asymmetry": 0.06}}}, "ground_state": {"method": "r²SCAN+rVV10", "program": "dft", "energy_above_hull_meV_per_atom": 38, "magnetic_order": "antiferromagnetic", "kind_of_order_is_decided_in_this_method": false}, "notes_on_the_results": {"notes": ["At Mn, Sn, Se1 and Se2, a coarser mesh of k-points may change the gradient by up to a quarter, or by 0.04 × 10²¹ V/m² where it is small.", "The gradients are those of the magnetic state, whose order, uneven filling of the orbitals or slight distortion can give a site a gradient or an asymmetry that the structure's symmetry forbids. Where it makes a site's atoms differ, the largest is given. Vzz runs from +5.37 to +6.32 at Sn and from −22.1 to −17.5 at Se2. An NQR line leaves out the hyperfine field of that order, which would split it.", "The remaining notes are on the crystal's structure and ground state.", "The magnetic order is undecided, since the lowest states are too close to rank with confidence.", "In its magnetic order, a distortion strains the crystal by up to 0.4% and shifts atoms by up to 0.04 Å, which is averaged out in the structure that is given."]}, "run_times": {"this_property": ["r²SCAN+rVV10 single point with electric field gradients, 2 runs (30 atoms, spin-polarised): 2.4 min (72 k-points) and 2.9 min (144 k-points) on 16 vCPUs (Intel Xeon)."]}}